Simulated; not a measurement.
{"formula": "Hf3Se", "space_group": "I-4", "property": "plasma frequency and Fermi velocity", "method": {"name": "r²SCAN", "program": "The DFT code and BoltzTraP2 26.3.1", "known_error": "In our tests on 28 metals, its plasma frequencies missed the measured ones by 13% in the median and were mostly too high, most of all in the magnets Fe and FeSn, at 1.7 and 2.6 times the measured."}, "notes": ["BoltzTraP2 interpolated the bands from 686 irreducible k-points. The sums over the Fermi surface are at 300 K, without spin–orbit coupling. The plasma frequency is Drude's, unscreened. All electrons are taken to have one mean free path λ, which isn't calculated. Correlations that make electrons heavier are left out."], "structure": {"cell": {"a": 10.959, "c": 5.318}, "sites": [["Hf", "8g", 0.0201, 0.1382, 0.2299], ["Hf", "8g", 0.085, 0.6034, 0.0315], ["Hf", "8g", 0.1825, 0.717, 0.5025], ["Se", "8g", 0.0363, 0.2109, 0.7258]], "relaxed_in": "r²SCAN", "starting_structure": "a calculated one from the Alexandria database"}, "values": {"plasma_frequency_eV": 1.77, "rms_fermi_velocity_1e5_m_per_s": 1.96, "resistivity_times_mean_free_path_1e-16_ohm_m2": 33.0, "lowest_plasma_frequency_eV": 1.61, "highest_plasma_frequency_eV": 1.84, "resistivity_times_mean_free_path_along_best_axis_1e-16_ohm_m2": 30.3, "resistivity_times_mean_free_path_along_worst_axis_1e-16_ohm_m2": 40.0}, "ground_state": {"method": "r²SCAN", "program": "dft", "energy_above_hull_meV_per_atom": 77, "magnetic_order": "none"}, "notes_on_the_results": {"notes": ["The plasma frequency is 1.84 eV in the ab plane and 1.61 along c, with a root mean square of 1.77. On their own k-mesh, these sums have 0.62 states per eV and atom at the Fermi level.", "The resistivity times λ is 30.3 × 10⁻¹⁶ Ω m² in the ab plane and 40.0 along c, with a harmonic mean of 33.0."]}, "run_times": {"this_property": ["r²SCAN single point with band energies, 7 runs (16 atoms, 160 k-points): from 18 s (bands at 50 k-points) to 4.1 min (bands at 320 k-points) on 16 vCPUs, summing to 13 min.", "BoltzTraP2, band interpolation and Boltzmann transport, 4 runs (16 atoms): from 2 s (7 bands, 50 irreducible k-points) to 4 s (8 bands, 686 irreducible k-points) on 4 vCPUs (Intel Xeon), summing to 11 s.", "Together these used 3.4 vCPU-hours."]}}